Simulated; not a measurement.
{"material": "amorphous SiO₂/largely crystalline HfO₂ with an oxide layer of 50% Be and 50% Ga", "family": "dipole layers between amorphous silica and largely crystalline hafnia", "design": {"dopant": "Be", "codopant": "Ga", "share": 50}, "added_cations_1e14_per_cm2": {"Be": 3.63, "Ga": 3.63}, "method": "Learned potentials made this structure. NEP89 quenched the two films, and PET-MAD relaxed them, and then, with every mass set to 25 u, melted the middle of the stack at 5000 K, held it at 3200 K for 4.5 ps, cooled it to 1400 K in 9 ps and then to 100 K, and relaxed it. r²SCAN at 500 eV (PAW, Γ point, dipole correction) then relaxed it for up to 12 steps, towards 0.12 eV/Å. Atoms tagged 0 stayed where the potentials put them, and those tagged 2 moved as one body. The undoped stacks' and crystalline oxides' values were calculated beforehand in the DFT code, with the same PAW files. A threshold shift is the vacuum step of a blank, which is the same stack with a layer of HfO₂, less this stack's.", "check_against_measurements": "This method missed its check: for six elements, differences between mean shifts were 0.32 V off, where 0.25 was allowed and predicting no change gives 0.44. That supports a large change's direction, and not its size. The other quantities are unchecked. No measured shift was compared for Be. No measured shift was compared for Ga.", "limits": "There is no silicon channel, gate metal or fixed charge, and the layer was put at the interface by hand. The potentials have no explicit long-range electrostatics. PET-MAD's energies favour large dipoles more than r²SCAN's do, so it probably exaggerates differences between layers. The slab's free faces can set its gap. The melt's height is fixed by an assumed volume for each oxide, which the added thickness mostly repeats.", "note": "This is one small glass. Its step scatters from glass to glass by 0.6 to 1.2 V, depending on the layer, so only the mean of many is a prediction. A state's shares are as the DFT code divides it among the atoms, and another division would give other shares.", "zero_of_the_shifts": "The blank only adds HfO₂ to HfO₂, which should shift nothing, yet its vacuum step lies 0.26 ± 0.05 V from that of the stack with no layer, for an unknown cause. So the zero of these shifts is unsure by about that much, and those from the blank were mostly more negative than the measured ones.", "threshold_shift_of_all_cells_V": {"mean": 0.03, "standard_error": 0.076, "cells": 126, "mean_from_the_stack_with_no_layer": 0.293}, "r2SCAN": {"vacuum_step_hafnia_less_silica_eV": -1.698, "slab_gap_eV": 3.805, "highest_filled_state_shares": {"O": 0.95, "Si": 0.01, "Hf": 0.02, "Ga": 0.01, "Be": 0.02}, "lowest_empty_state_shares": {"O": 0.39, "Si": 0.0, "Hf": 0.61, "Ga": 0.0, "Be": 0.0}, "threshold_shift_V": 0.021, "largest_force_left_eV_per_angstrom": 0.099, "dopants": {"Be": {"effective_coordination_number": 3.21, "oxygen_bond_angstrom": 1.578, "share_of_its_oxygens_on_Si": 0.42, "share_of_its_oxygens_on_Hf": 0.67}, "Ga": {"effective_coordination_number": 4.12, "oxygen_bond_angstrom": 1.878, "share_of_its_oxygens_on_Si": 0.6, "share_of_its_oxygens_on_Hf": 0.4}}, "Si_O_Si_bridges": 41, "oxygens_on_one_Si": 14, "O_O_bonds": 0}, "structure_from_the_learned_potentials": {"cell_angstrom": [10.5, 10.5, 28.0], "elements": "O O O O Si O O Si Si Si O O Si O O O O Si Si O O O O O Si Si O Si O O O O O Si Si Si O Si Si Si Si O O O O O O Si O O O O O O O O O O Si Si Si O O Si O O Si O O O Si O O O Hf O O Hf O O O Hf O O Hf O Hf Hf O O O O Hf Hf Hf O O O Hf Hf O O O O O O O Hf Hf Hf Hf O O Hf Hf O O O O Hf O O Hf Hf O Hf O Hf O O O Hf O O O O O O Hf O O O O O O Ga Be Ga O O O Be O Be O O Ga Ga O O Be O", "tags": "010010111110011101101110100110101000000001110010011010100001000001101110212112121222212221121112211222222211111112221111121121121212121222221211111111111111111111", "positions_angstrom": [[6.782, 2.084, 7.506], [7.532, 8.031, 10.87], [2.41, 1.189, 8.303], [6.141, 0.869, 5.266], [1.758, 8.33, 10.624], [6.708, 7.78, 6.534], [6.401, 6.126, 12.269], [0.428, 0.459, 11.235], [0.298, 5.652, 9.756], [4.918, 1.215, 13.801], [2.865, 5.35, 12.393], [4.824, 8.987, 5.387], [7.979, 6.825, 6.953], [5.91, 1.517, 12.557], [4.7, 5.751, 10.217], [1.343, 6.847, 10.196], [10.348, 5.186, 8.188], [2.878, 1.911, 9.722], [8.16, 6.962, 9.807], [9.706, 1.882, 7.908], [1.631, 1.421, 10.69], [3.609, 0.371, 13.148], [9.486, 6.316, 10.412], [5.014, 4.557, 7.703], [5.582, 2.013, 11.037], [10.426, 5.354, 6.572], [1.465, 5.712, 6.121], [1.42, 4.595, 12.231], [2.248, 9.151, 9.305], [2.702, 5.34, 8.398], [0.829, 4.42, 10.685], [10.083, 3.88, 6.016], [1.485, 3.167, 12.954], [9.359, 0.531, 8.743], [7.016, 2.098, 5.893], [4.957, 0.007, 5.994], [5.346, 5.989, 5.444], [6.513, 0.741, 8.363], [1.21, 9.049, 8.026], [5.143, 7.518, 6.054], [9.977, 2.309, 6.362], [7.162, 5.666, 9.794], [5.551, 0.39, 15.03], [0.452, 5.718, 13.01], [9.336, 6.486, 6.077], [7.905, 10.429, 8.382], [4.109, 1.401, 10.672], [2.366, 6.455, 7.271], [0.948, 1.643, 6.027], [0.442, 0.695, 12.877], [6.428, 1.252, 9.894], [7.331, 5.355, 7.142], [0.6, 9.335, 11.181], [8.602, 1.874, 5.553], [3.484, 3.409, 9.501], [1.222, 7.476, 7.817], [6.362, 3.542, 5.493], [3.753, 7.246, 6.917], [2.174, 0.802, 6.707], [6.09, 5.251, 10.939], [5.979, 4.816, 6.423], [10.334, 9.829, 8.302], [5.356, 10.391, 7.592], [4.13, 4.898, 9.019], [1.809, 9.721, 6.679], [2.826, 8.096, 11.811], [9.4, 2.843, 15.662], [3.577, 0.885, 5.887], [9.61, 0.808, 10.341], [5.93, 3.624, 11.06], [6.886, 7.731, 12.382], [8.545, 7.534, 8.272], [7.565, 5.546, 20.907], [9.107, 4.061, 18.772], [2.313, 6.665, 21.204], [0.741, 4.835, 17.756], [10.118, 4.238, 15.304], [9.315, 1.413, 21.205], [9.163, 9.335, 18.854], [7.563, 8.072, 20.715], [7.496, 1.046, 17.204], [4.063, 4.081, 22.304], [4.055, 2.824, 20.721], [5.813, 8.037, 22.667], [2.313, 1.416, 21.205], [9.703, 6.617, 15.477], [5.815, 6.663, 21.199], [4.062, 9.33, 22.302], [2.316, 5.231, 22.734], [2.684, 3.648, 16.04], [10.301, 2.071, 16.843], [0.56, 8.071, 20.718], [7.601, 8.009, 18.424], [1.951, 9.437, 15.999], [4.126, 2.898, 18.647], [5.816, 5.229, 22.728], [0.561, 2.822, 20.723], [3.612, 9.618, 17.18], [5.552, 0.351, 17.051], [5.814, 1.414, 21.204], [9.314, 2.786, 22.676], [2.311, 8.038, 22.673], [5.813, 10.478, 22.73], [2.314, 10.48, 22.732], [4.063, 0.299, 20.912], [7.563, 2.822, 20.72], [7.438, 6.336, 17.151], [9.236, 5.336, 17.06], [7.606, 2.677, 18.502], [0.394, 2.978, 18.623], [4.158, 8.131, 18.537], [1.798, 5.892, 15.009], [5.589, 8.653, 12.657], [0.563, 9.327, 22.302], [7.564, 9.326, 22.301], [9.314, 10.476, 22.732], [5.737, 1.513, 19.043], [4.034, 2.505, 14.268], [5.776, 6.877, 19.062], [9.344, 0.079, 17.278], [9.445, 6.827, 18.762], [7.564, 0.297, 20.914], [2.369, 5.62, 16.858], [5.553, 5.494, 17.253], [9.313, 8.035, 22.67], [0.499, 8.187, 18.618], [6.053, 3.927, 18.402], [7.565, 4.08, 22.3], [5.942, 9.25, 18.252], [9.312, 5.229, 22.73], [2.063, 0.955, 15.313], [0.564, 4.078, 22.307], [2.242, 2.123, 19.017], [5.812, 2.789, 22.672], [2.322, 7.232, 19.117], [0.564, 0.295, 20.912], [0.566, 5.544, 20.914], [2.312, 2.788, 22.677], [9.316, 6.663, 21.2], [4.055, 8.074, 20.718], [9.378, 1.512, 19.074], [4.063, 5.548, 20.913], [8.174, 8.921, 16.602], [3.715, 4.764, 18.2], [10.187, 9.759, 15.155], [8.937, 8.222, 15.032], [0.204, 5.582, 14.592], [2.254, 6.737, 13.429], [4.148, 1.776, 16.972], [2.759, 8.384, 14.337], [8.136, 3.537, 16.518], [3.96, 3.829, 15.114], [1.349, 7.659, 16.853], [2.927, 2.112, 16.006], [0.808, 9.992, 17.665], [5.045, 4.759, 15.56], [2.092, 1.599, 13.538], [3.887, 9.046, 12.963], [7.988, 8.016, 13.519], [9.146, 1.681, 14.615], [10.019, 0.51, 14.17], [4.09, 6.932, 16.969]]}, "structure_after_r2SCAN": {"cell_angstrom": [10.5, 10.5, 28.0], "elements": "O O O O Si O O Si Si Si O O Si O O O O Si Si O O O O O Si Si O Si O O O O O Si Si Si O Si Si Si Si O O O O O O Si O O O O O O O O O O Si Si Si O O Si O O Si O O O Si O O O Hf O O Hf O O O Hf O O Hf O Hf Hf O O O O Hf Hf Hf O O O Hf Hf O O O O O O O Hf Hf Hf Hf O O Hf Hf O O O O Hf O O Hf Hf O Hf O Hf O O O Hf O O O O O O Hf O O O O O O Ga Be Ga O O O Be O Be O O Ga Ga O O Be O", "tags": "010010111110011101101110100110101000000001110010011010100001000001101110212112121222212221121112211222222211111112221111121121121212121222221211111111111111111111", "positions_angstrom": [[6.782, 2.084, 7.506], [7.464, 8.033, 10.783], [2.41, 1.189, 8.303], [6.141, 0.869, 5.266], [1.735, 8.29, 10.592], [6.708, 7.78, 6.534], [6.413, 6.114, 12.229], [0.426, 0.427, 11.189], [0.252, 5.631, 9.748], [4.818, 1.171, 13.68], [2.825, 5.248, 12.336], [4.824, 8.987, 5.387], [7.979, 6.825, 6.953], [5.881, 1.513, 12.517], [4.696, 5.772, 10.204], [1.302, 6.817, 10.171], [10.348, 5.186, 8.188], [2.877, 1.914, 9.709], [8.136, 6.944, 9.779], [9.706, 1.882, 7.908], [1.643, 1.393, 10.684], [3.539, 0.31, 13.009], [9.446, 6.296, 10.415], [5.014, 4.557, 7.703], [5.577, 2.02, 11.001], [10.426, 5.354, 6.572], [1.465, 5.712, 6.121], [1.358, 4.544, 12.164], [2.26, 9.129, 9.297], [2.702, 5.34, 8.398], [0.784, 4.368, 10.62], [10.083, 3.88, 6.016], [1.341, 3.129, 12.91], [9.359, 0.531, 8.743], [7.016, 2.098, 5.893], [4.957, 0.007, 5.994], [5.346, 5.989, 5.444], [6.513, 0.741, 8.363], [1.21, 9.049, 8.026], [5.143, 7.518, 6.054], [9.977, 2.309, 6.362], [7.146, 5.645, 9.749], [5.429, 0.326, 14.898], [0.405, 5.714, 12.886], [9.336, 6.486, 6.077], [7.905, 10.429, 8.382], [4.12, 1.39, 10.619], [2.366, 6.455, 7.271], [0.948, 1.643, 6.027], [0.409, 0.643, 12.815], [6.448, 1.257, 9.888], [7.331, 5.355, 7.142], [0.581, 9.302, 11.132], [8.602, 1.874, 5.553], [3.47, 3.418, 9.506], [1.222, 7.476, 7.817], [6.362, 3.542, 5.493], [3.753, 7.246, 6.917], [2.174, 0.802, 6.707], [6.085, 5.244, 10.904], [5.979, 4.816, 6.423], [10.334, 9.829, 8.302], [5.356, 10.391, 7.592], [4.13, 4.898, 9.019], [1.809, 9.721, 6.679], [2.794, 8.016, 11.777], [9.278, 2.784, 15.438], [3.577, 0.885, 5.887], [9.6, 0.808, 10.333], [5.917, 3.624, 11.028], [6.848, 7.729, 12.297], [8.545, 7.534, 8.272], [7.441, 5.452, 20.681], [8.982, 3.977, 18.562], [2.189, 6.571, 20.977], [0.613, 4.774, 17.586], [9.997, 4.185, 15.103], [9.191, 1.319, 20.979], [9.04, 9.253, 18.664], [7.438, 7.978, 20.489], [7.386, 0.97, 17.019], [3.939, 3.987, 22.077], [3.931, 2.73, 20.494], [5.689, 7.943, 22.44], [2.188, 1.322, 20.979], [9.644, 6.573, 15.331], [5.691, 6.569, 20.972], [3.938, 9.236, 22.075], [2.192, 5.137, 22.507], [2.56, 3.574, 15.934], [10.175, 2.01, 16.627], [0.436, 7.977, 20.491], [7.487, 7.925, 18.219], [1.853, 9.412, 15.864], [4.002, 2.853, 18.422], [5.692, 5.135, 22.501], [0.437, 2.728, 20.496], [3.511, 9.565, 17.05], [5.438, 0.274, 16.916], [5.69, 1.32, 20.977], [9.19, 2.692, 22.449], [2.187, 7.944, 22.447], [5.689, 10.384, 22.504], [2.19, 10.386, 22.505], [3.939, 0.205, 20.685], [7.439, 2.727, 20.493], [7.329, 6.269, 16.921], [9.108, 5.256, 16.86], [7.485, 2.608, 18.286], [0.286, 2.906, 18.397], [4.056, 8.043, 18.333], [1.726, 5.818, 14.887], [5.54, 8.618, 12.59], [0.439, 9.233, 22.076], [7.44, 9.232, 22.074], [9.19, 10.382, 22.506], [5.604, 1.437, 18.829], [3.888, 2.455, 14.091], [5.668, 6.782, 18.846], [9.23, 0.019, 17.106], [9.315, 6.741, 18.564], [7.44, 0.203, 20.687], [2.247, 5.609, 16.754], [5.45, 5.427, 17.009], [9.188, 7.941, 22.443], [0.365, 8.116, 18.416], [5.932, 3.84, 18.145], [7.441, 3.986, 22.074], [5.836, 9.162, 18.083], [9.188, 5.135, 22.503], [1.964, 0.904, 15.189], [0.44, 3.984, 22.08], [2.123, 2.052, 18.793], [5.688, 2.695, 22.445], [2.202, 7.095, 18.878], [0.44, 0.201, 20.686], [0.441, 5.45, 20.687], [2.188, 2.694, 22.451], [9.191, 6.568, 20.974], [3.931, 7.98, 20.491], [9.266, 1.432, 18.856], [3.938, 5.454, 20.686], [8.063, 8.864, 16.42], [3.631, 4.739, 18.022], [10.125, 9.72, 15.036], [8.9, 8.18, 14.898], [0.134, 5.539, 14.458], [2.216, 6.68, 13.324], [4.041, 1.698, 16.783], [2.703, 8.332, 14.269], [8.015, 3.463, 16.302], [3.783, 3.775, 14.949], [1.231, 7.62, 16.67], [2.791, 2.05, 15.897], [0.703, 9.941, 17.532], [4.894, 4.696, 15.336], [2.04, 1.573, 13.422], [3.843, 8.992, 12.924], [7.98, 8.052, 13.378], [9.012, 1.603, 14.416], [9.94, 0.457, 14.045], [4.0, 6.886, 16.748]]}, "run_times": ["melt and quench of 2 cells with the learned potential PET-MAD, 64 runs (162 atoms): 2,162 to 5,181 s each on 4 vCPUs (AMD EPYC, Intel Xeon).", "r²SCAN relaxation, 127 runs (162 atoms): 99 to 544 s each on 16 vCPUs (AMD EPYC, Intel Xeon).", "HSE06 single point, 4 runs (162 atoms): 390 to 727 s each on 16 vCPUs (AMD EPYC, Intel Xeon)."]}